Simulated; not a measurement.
{"formula": "NbS2", "space_group": "P6_3/mmc", "property": "band gap", "method": {"name": "HSE06, without phonons or spin–orbit coupling", "program": "dft", "known_error": "In our tests HSE06 closed several narrow gaps, of up to 0.3 eV, and an optical one of 0.75 eV. A zero can also be false where the real crystal has a lower symmetry."}, "notes": ["The calculation keeps the crystal's symmetry, so it could miss a gap that needs orbitals or charges to order, or atoms to pair.", "The remaining notes are on the crystal's structure and ground state.", "A crystal with this formula and space group has been made, but this one began from another, predicted structure, and needn't have the same arrangement of atoms."], "values": {"band_gap_eV": 0.0}, "measured": ["Measured: band gap 0 eV (2H, a metal, no gap).", "Measured: band gap 0 eV (a metal, no gap)."], "structure": {"cell": {"a": 3.374, "c": 12.941}, "sites": [["Nb", "2a", 0, 0, 0], ["S", "4f", "1/3", "2/3", 0.118]], "relaxed_in": "r²SCAN+rVV10", "starting_structure": "a calculated one from the Alexandria database"}, "ground_state": {"method": "r²SCAN+rVV10", "program": "dft", "energy_above_hull_meV_per_atom": 72, "band_gap_eV": 0.0, "magnetic_order": "none"}, "notes_on_the_results": {"notes": ["The remaining notes are on the crystal's structure and ground state.", "The crystal lies 72 meV per atom above another structure of this formula, one from the Materials Project in space group P6_3/mmc too but with its atoms arranged differently."]}, "run_times": {"this_property": ["HSE06 single point with band energies (6 atoms, 192 k-points, bands at 4 k-points): 17 s on 16 vCPUs (Intel Xeon).", "HSE06 single point (6 atoms, 192 k-points): 11 s on 16 vCPUs (Intel Xeon).", "Together these used 7.5 vCPU-minutes."]}}